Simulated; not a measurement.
{"formula": "Zr6NbAl5", "space_group": "P2/m", "property": "electric field gradients and quadrupole couplings", "method": {"name": "r²SCAN", "program": "dft", "known_error": "In our tests on 74 crystals, 83 quadrupole couplings of various elements lay typically 10% from the measured ones, and within 25% four times in five, though small ones can be far off."}, "notes": ["The gradients are for atoms at rest. Vzz is the tensor's principal value of largest size. A coupling is the size of eQVzz/h, for the isotope's tabulated quadrupole moment Q (Stone, IAEA, INDC(NDS)-0833, 2021). A site's number counts its element's sites in the structure's order."], "caution": "Some of these results are doubtful; see the notes after them.", "values": {"sites": {"Zr1": {"Vzz_1e21_V_per_m2": -5.26, "asymmetry": 0.37, "isotope": "91Zr", "quadrupole_coupling_size_MHz": 22.4, "highest_NQR_line_MHz": 6.55}, "Zr2": {"Vzz_1e21_V_per_m2": -3.36, "asymmetry": 0.74, "isotope": "91Zr", "quadrupole_coupling_size_MHz": 14.3, "highest_NQR_line_MHz": 3.94}, "Nb": {"Vzz_1e21_V_per_m2": 8.24, "asymmetry": 0.23, "isotope": "93Nb", "quadrupole_coupling_size_MHz": 63.7, "highest_NQR_line_MHz": 10.6}, "Al1": {"Vzz_1e21_V_per_m2": 1.96, "asymmetry": 0.02, "Vzz_axis": "towards a neighbouring Al", "isotope": "27Al", "quadrupole_coupling_size_MHz": 6.94, "highest_NQR_line_MHz": 2.08}, "Al2": {"Vzz_1e21_V_per_m2": 1.2, "asymmetry": 0.78, "Vzz_axis": "along b (towards a neighbouring Al)", "isotope": "27Al", "quadrupole_coupling_size_MHz": 4.26, "highest_NQR_line_MHz": 1.17}, "Al3": {"Vzz_1e21_V_per_m2": -2.07, "asymmetry": 0.2, "Vzz_axis": "at 47° to its shortest bond (to Zr)", "isotope": "27Al", "quadrupole_coupling_size_MHz": 7.35, "highest_NQR_line_MHz": 2.19}}}, "structure": {"cell": {"a": 5.027, "b": 6.297, "c": 7.44, "beta": 97.23}, "sites": [["Zr", "2i", 0, 0.2563, 0], ["Zr", "4o", 0.3463, 0.2504, 0.6673], ["Nb", "1d", 0.5, 0, 0], ["Al", "1e", 0.5, 0.5, 0], ["Al", "2m", 0.1578, 0, 0.3235], ["Al", "2n", 0.1553, 0.5, 0.3413]], "relaxed_in": "r²SCAN", "starting_structure": "a calculated one from the Alexandria database"}, "ground_state": {"method": "r²SCAN", "program": "dft", "energy_above_hull_meV_per_atom": 89, "magnetic_order": "none"}, "notes_on_the_results": {"notes": ["By Löwdin's projections, Al1's p orbital along the axis of Vzz holds 0.73 electrons, and the two across it 0.86 each on average; Al2's p orbital along the axis of Vzz holds 0.74 electrons, and the two across it 0.84 each on average; Al3's p orbital along the axis of Vzz holds 0.89 electrons, and the two across it 0.75 each on average. These counts move charge from anions to cations, so they compare only between sites with like neighbours, and to about 0.03 electron. In our tests an imbalance of under 0.2 electron followed the gradient poorly.", "At Zr1, Zr2 and Nb, a coarser mesh of k-points may change the gradient by up to a quarter, or by 0.04 × 10²¹ V/m² where it is small."]}, "run_times": {"this_property": ["r²SCAN single point with electric field gradients, 2 runs (12 atoms): 11 s (360 k-points) and 18 s (770 k-points) on 16 vCPUs (AMD EPYC).", "r²SCAN single point (12 atoms, 360 k-points): 16 s on 16 vCPUs (AMD EPYC).", "Together these used 12 vCPU-minutes."]}}